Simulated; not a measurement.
{"formula": "InNb(PO4)2", "space_group": "C2/m", "property": "effective masses", "method": {"name": "r²SCAN without spin–orbit coupling or phonons, as the bare bands' conductivity masses, averaged over each edge's carriers at 300 K", "program": "The DFT code and BoltzTraP2 26.3.1", "known_error": "We have no test on bands as narrow as its holes', whose masses depend strongly on the functional, and whose real carriers often hop as small polarons, while in our tests the electrons' masses of 12 semiconductors were 8% off HSE06's."}, "notes": ["A carrier's mass is the harmonic mean over directions.", "The distance to the next band is the least at one k-point, among the states within 0.1 eV of the edge.", "Coordinates of k are in the reciprocal axes of the conventional cell.", "The remaining notes are on the crystal's structure and ground state.", "The gap in r²SCAN is typically 20 to 30% too narrow, by our tests."], "values": {"electron_mass_mₑ": 1.6, "electron_masses_by_direction_mₑ": {"along b": 0.71, "along [10−1]": 4.1, "along [101]": 5.5}, "electron_density_of_states_mass_mₑ": 2.3, "effective_density_of_conduction_states_at_300_K_per_cm3": 8.7e+19, "conduction_bottom_at": "zone-boundary point k = (0, 0, 0.5)", "distance_to_the_next_conduction_band_eV": 0.13, "hole_mass_mₑ": 4.7, "hole_masses_by_direction_mₑ": {"along a": 2.4, "along b": 6.8, "along c": 13}, "hole_density_of_states_mass_mₑ": 7.8, "effective_density_of_valence_states_at_300_K_per_cm3": 5.5e+20, "valence_top_at": "zone-boundary point k = (1, 0, −0.5)", "distance_to_the_next_valence_band_eV": 0.99}, "structure": {"cell": {"a": 8.609, "b": 5.254, "c": 8.346, "beta": 91.72}, "sites": [["In", "2a", 0, 0, 0], ["Nb", "2c", 0, 0, 0.5], ["P", "4i", 0.353, 0, 0.7043], ["O", "4i", 0.2134, 0, 0.5805], ["O", "4i", 0.3067, 0, 0.8735], ["O", "8j", 0.0479, 0.2636, 0.3398]], "relaxed_in": "r²SCAN", "starting_structure": "a calculated one, made by putting other elements into a structure from the Materials Project or the Crystallography Open Database and relaxing it with the learned potential PET-OMat"}, "ground_state": {"method": "r²SCAN", "program": "dft", "energy_above_hull_meV_per_atom": 78, "magnetic_order": "none"}, "run_times": {"this_property": ["r²SCAN single point with band energies, 2 runs (12 atoms, 48 k-points): 8 s (bands at 1 k-point) and 13 s (bands at 82 k-points) on 4 vCPUs (AMD EPYC).", "r²SCAN single point with band energies, 4 runs (12 atoms, 48 k-points): from 8 s (bands at 257 k-points) to 11 s (bands at 320 k-points) on 16 vCPUs (AMD EPYC), summing to 39 s.", "BoltzTraP2, band interpolation and Boltzmann transport (12 atoms, 4 bands, 590 irreducible k-points): 8 s on 4 vCPUs (AMD EPYC).", "Together these used 12 vCPU-minutes."]}}